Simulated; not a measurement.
{"formula": "C16H13ClO2", "space_group": "P2_1", "property": "spin–orbit splittings at the band edges", "method": {"name": "r²SCAN with spin–orbit coupling", "program": "dft", "known_error": "In our tests on 11 semiconductors with no atom heavier than tellurium, r²SCAN's split-off energies were typically 5% under the measured ones (in Carrier and Wei, arXiv:cond-mat/0403409), while its gaps are usually too narrow, and its spin splittings have had only one test against measurement (Sakano et al., arXiv:1205.3005)."}, "notes": ["The bands, and so the gap, were made self-consistent with spin–orbit coupling, with no atom moved.", "Coordinates of k are in the reciprocal axes of the conventional cell.", "The remaining notes are on the crystal's structure and ground state.", "In a crystal of molecules, the gap in r²SCAN+rVV10 was typically 35 to 45% narrower than by G₀W₀ in our tests."], "values": {"r²SCAN_gap_without_the_coupling_eV": 2.18, "r²SCAN_gap_with_the_coupling_eV": 2.18, "valence_top_at": "zone-boundary point k = (0.5, 0, 0)", "conduction_bottom_at": "zone-boundary point k = (0, 0.5, 0)", "valence_spin_splitting_meV": 0, "valence_spin_splitting_coefficient_α_eV_Å": "under 0.05", "conduction_spin_splitting_meV": 0}, "structure": {"cell": {"a": 10.246, "b": 3.765, "c": 16.68, "beta": 107.15}, "sites": [["C", "2a", 0.0057, 0.0103, 0.2502], ["C", "2a", 0.1087, 1, 0.4063], ["C", "2a", 0.1159, 0.3663, 0.7537], ["C", "2a", 0.114, 0.0968, 0.3261], ["C", "2a", 0.1312, 0.5619, 0.0683], ["C", "2a", 0.2153, 0.2716, 0.8346], ["C", "2a", 0.2186, 0.0763, 0.4752], ["C", "2a", 0.2305, 0.271, 0.3184], ["C", "2a", 0.3348, 0.2488, 0.4681], ["C", "2a", 0.3395, 0.3446, 0.3886], ["C", "2a", 0.3592, 0.2257, 0.8367], ["C", "2a", 0.3613, 0.6917, 0.1461], ["C", "2a", 0.4104, 0.3483, 0.7724], ["C", "2a", 0.4106, 0.5551, 0.0826], ["C", "2a", 0.4509, 0.0756, 0.9079], ["C", "2a", 0.4519, 0.8315, 0.2192], ["H", "2a", 0.027, 0.0673, 0.1913], ["H", "2a", 0.0219, 0.8583, 0.415], ["H", "2a", 0.0314, 0.6076, 0.0772], ["H", "2a", 0.1435, 0.3144, 0.6969], ["H", "2a", 0.1395, 0.6965, 0.012], ["H", "2a", 0.1488, 0.2785, 0.0626], ["H", "2a", 0.234, 0.3497, 0.2566], ["H", "2a", 0.3434, 0.4695, 0.7165], ["H", "2a", 0.3419, 0.4386, 0.0265], ["H", "2a", 0.4185, 0.3091, 0.5235], ["H", "2a", 0.4292, 0.4776, 0.3812], ["H", "2a", 0.4111, 0.9752, 0.9569], ["H", "2a", 0.4111, 0.9346, 0.2675], ["O", "2a", 0.1795, 0.234, 0.8986], ["O", "2a", 0.2278, 0.7025, 0.1421], ["Cl", "2a", 0.2139, 0.9402, 0.5742]], "relaxed_in": "r²SCAN+rVV10", "starting_structure": "a measured one from the Crystallography Open Database"}, "ground_state": {"method": "r²SCAN+rVV10", "program": "dft", "energy_above_hull_meV_per_atom": 221, "magnetic_order": "none"}, "notes_on_the_results": {"notes": ["Without the coupling, neither edge is a threefold level that lies clear of the other bands, so no split-off energy is given.", "Spins at the valence edge: the band's two branches lie within 1 meV of each other. Near the zone-boundary point k = (0.5, 0, 0) they have no splitting that is linear in k, or one with a coefficient under 0.05 eV Å.", "Spins at the conduction edge: the band's two branches lie within 1 meV of each other. At the zone-boundary point k = (0, 0.5, 0) the level is fourfold, or nearly, so no one linear coefficient describes it.", "The remaining notes are on the crystal's structure and ground state.", "Its volume ends 5% smaller than in the measured structure from which it began. The calculation leaves out thermal and zero-point expansion."]}, "run_times": {"this_property": ["r²SCAN single point, 2 runs (64 atoms): 11 s (16 k-points) and 25 s (60 k-points) on 16 vCPUs (Intel Xeon).", "r²SCAN single point with band energies, 3 runs (64 atoms, 16 k-points): from 9 s (bands at 10 k-points) to 20 s (bands at 50 k-points) on 16 vCPUs (AMD EPYC), summing to 45 s.", "r²SCAN+SOC single point with band energies (64 atoms, 16 k-points, with a search for the band edges over many further k-points): 89 s on 16 vCPUs (AMD EPYC).", "Together these used 45 vCPU-minutes."]}}